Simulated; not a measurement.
{"formula": "IrO2", "space_group": "P4_2/mnm", "property": "dilute substitutional solute", "of": {"solute": "Mn"}, "method": {"name": "r²SCAN supercell, relaxed in a fixed cell and corrected for its strain", "program": "dft", "known_error": "In pure non-magnetic metals, plain r²SCAN missed 22 measured heats of solution by 0.13 eV on average and up to 0.5, 32 changes of volume by 0.6 Å³ and up to 3.8, with transition metals' the worst, and 18 bindings with a vacancy by 0.07 eV and up to 0.2, and all three heats at saturation were 0.3 to 0.7 eV too high; no compound was checked."}, "notes": ["One atom of Mn took the place of one of Ir or O in a supercell of 72 atoms that repeats every 9.5 Å, and the atoms were relaxed in the fixed cell. Each of two unlike sites was calculated.", "No site between the atoms was calculated. Each relaxation kept its starting symmetry, so a lower form with less would have been missed. Zero-point motion and the entropy of vibrations are left out.", "The values leave out spin–orbit coupling."], "structure": {"cell": {"a": 4.487, "c": 3.162}, "sites": [["Ir", "2a", 0, 0, 0], ["O", "4f", 0.3087, 0.3087, 0]], "relaxed_in": "r²SCAN", "starting_structure": "a measured one from the Crystallography Open Database"}, "values": {"replaces": "Ir", "heat_of_solution_from_its_element_eV": -3.5, "chemical_potential_of_the_replaced_atom_for_that_heat_from_its_element_eV": -0.65, "heat_of_solution_at_saturation_eV": 0.33, "change_of_volume_Å3_per_solute_atom": -4.1, "solute_moment_μB": 2.5}, "ground_state": {"method": "r²SCAN", "program": "dft", "energy_above_hull_meV_per_atom": 0, "magnetic_order": "none"}, "notes_on_the_results": {"notes": ["Its heat of solution on Ir is −3.50 eV, counted from antiferromagnetic δ-Mn (space group Im-3m, lower in r²SCAN than its usual form), so dissolving it gives off heat. That is for the growth of the host that favours the solute most, with a chemical potential, counted from the element at 0 K, of −0.65 eV for Ir, in equilibrium with O₂ gas at 1000 K and 1 bar. It would be 2.33 eV on O, in the growth that favours each. At saturation the heat on Ir is 0.33 eV, with chemical potentials, counted from the elements at 0 K, of −3.18 eV for Mn and 0.00 eV for Ir, in equilibrium with solid MnO₂ from the Materials Project. The higher that is, the less dissolves.", "Relaxing moves the nearest atoms: 6 O by 0.05 Å inwards on average. By the cell's stress and the host's bulk modulus, each atom of Mn would shrink the crystal by 4.1 Å³, or 38% of a mean atom's volume. For the fixed cell's strain, 0.01 eV has been taken off its energy there. The Mn has a moment of 2.49 μB. A real solute's may fluctuate or be screened, which this calculation can't show, and its size and heat depend on it."]}, "run_times": {"this_property": ["Choice of a supercell: 2 s on 16 vCPUs (AMD EPYC).", "r²SCAN single point, 6 runs: from 12 s (6 atoms, 2,160 k-points) to 6.3 min (72 atoms, 180 k-points, spin-polarised) on 16 vCPUs (AMD EPYC), summing to 11 min.", "r²SCAN single point (72 atoms, 180 k-points, spin-polarised): 8.8 min on 32 vCPUs (AMD EPYC).", "r²SCAN relaxation in a fixed cell, 6 runs (72 atoms, 3×3×3 k-mesh): from 28 s (4 steps) to 5.3 min (spin-polarised, 10 steps) on 16 vCPUs (AMD EPYC), summing to 12 min.", "Together these used 11 vCPU-hours.", "Its runs, timed or not, include those on the perfect crystal, but not any shared ones behind its elements' energies and its competing phases."]}}